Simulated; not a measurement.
{"formula": "CrCo2Pd6", "space_group": "Fmmm", "property": "relaxed structure and formation energy", "method": {"name": "r²SCAN", "program": "dft", "known_error": "On magnetic metals in our tests, it missed measured formation enthalpies by 0.08 eV per atom and volumes by 2% on average. Its competing phases and elements may have used any of our builds. Put on one zero, their energies agreed within 0.13 meV per atom in nine of ten, but about one magnetic run in fifty ended in another state."}, "notes": ["A learned potential took the relaxation's first steps, and DFT finished it. No distortion of lower symmetry was looked for, except any that an order of spins or orbitals brings, so the crystal may be unstable against one.", "The hull is built from a list of measured and predicted phases of these elements, in the same method. Most of those were relaxed by a learned potential and then loosely by DFT, which in a few left the potential's cell as it was.", "In our tests the cohesive energies of 22 transition metals missed by 0.4 eV per atom on average, and a compound carries its elements' errors in proportion.", "The states at the Fermi level are averaged over about 0.1 eV.", "A label such as Pd1 counts that element's sites, in the structure's order.", "Our list of phases has no other structure of this formula, so none was compared.", "r²SCAN puts the magnetic metals Cr, Fe and Co too low in energy beside many of their compounds, so one that has been made can seem unstable, most of all where that element is among its competing phases. In our tests, the formation energies of CoSb, Co₂P, Zr₂Co, HfCo₂, FeGe, FeSi and Cr₃Si lay about 0.1 to 0.2 eV per atom above measured ones, but those of Pt's alloys with Cr or Fe (CrPt₃, FePt, FePt₃ and Fe₃Pt) lay about as far below.", "r²SCAN can give a metal moments that are too large, or that the real one lacks, and can choose the wrong order."], "values": {"formation_energy_eV_per_atom": -0.068, "energy_above_hull_meV_per_atom": 16, "cohesive_energy_eV_per_atom": 4.24, "band_gap_eV": 0.0, "states_at_fermi_level_per_eV_per_atom": 0.67, "unenhanced_sommerfeld_coefficient_mJ_per_K2_per_mol_of_atoms": 1.59, "density_g_per_cm3": 10.57, "volume_Å3_per_atom": 14.11, "magnetic_order": "ferrimagnetic", "kind_of_order_is_decided_in_this_method": true, "net_moment_μB_per_formula_unit": 1.84, "dimensions_of_bonding": 3, "is_polar": false, "nearest_neighbours_Å": {"Co–Pd": 2.6, "Cr–Pd": 2.64}, "neighbours": {"Cr": "8 Pd at 2.64 Å and 4 Co at 2.77 Å [cuboctahedron]", "Co": "8 Pd (2 at 2.60, 4 at 2.63 and 2 at 2.67 Å), 2 Co at 2.70 Å and 2 Cr at 2.77 Å [cuboctahedron]", "Pd1": "2 Cr at 2.64 Å, 2 Co at 2.67 Å and 8 Pd (4 at 2.75, 2 at 2.82 and 2 at 2.84 Å) [cuboctahedron]", "Pd2": "3 Co (1 at 2.60 and 2 at 2.63 Å), 1 Cr at 2.64 Å and 8 Pd at 2.73 to 2.84 Å [cuboctahedron]"}, "shortest_distances_of_other_pairs_Å": {"Cr–Cr": 3.87}, "lowest_mixture_of_other_formulas": [{"formula": "CoPd2", "space_group": "I4/mmm", "share_of_atoms": 0.5, "formation_energy_eV_per_atom": -0.025, "structure_is_from": "Alexandria"}, {"formula": "CrPd3", "space_group": "Pm-3m", "share_of_atoms": 0.444, "formation_energy_eV_per_atom": -0.161, "structure_is_from": "the Materials Project"}, {"formula": "Co", "share_of_atoms": 0.056}], "energy_above_that_mixture_meV_per_atom": 16}, "structure": {"cell": {"a": 3.872, "b": 11.254, "c": 11.66}, "sites": [["Cr", "4a", 0, 0, 0], ["Co", "8i", 0, 0, 0.3305], ["Pd", "8h", 0, 0.3411, 0], ["Pd", "16m", 0, 0.1581, 0.1675]], "relaxed_in": "r²SCAN", "before_relaxation": {"source": "a calculated one from the Alexandria database", "space_group": "Fmmm", "cell": {"a": 3.87, "b": 11.309, "c": 11.793}, "sites": [["Cr", "4a", 0, 0, 0], ["Co", "8i", 0, 0, 0.3196], ["Pd", "8h", 0, 0.3467, 0], ["Pd", "16m", 0, 0.1591, 0.1647]]}}, "notes_on_the_results": {"notes": ["The formation energy is relative to antiferromagnetic bcc Cr, ferromagnetic fcc Co (lower in r²SCAN than its usual form) and fcc Pd (ferromagnetic in r²SCAN, unlike the real metal; the moments lower that metal by about 10 meV per Pd atom)."]}, "run_times": {"relaxation_and_ground_state": ["The learned potential PET-OMat, first guess at the structure, which DFT may not use (9 atoms): 10 s on 4 vCPUs (Intel Xeon).", "r²SCAN single point, 6 runs (9 atoms): from 8 s (81 k-points, spin-polarised) to 28 s (375 k-points, spin-polarised, light settings) on 4 vCPUs (AMD EPYC), summing to 2.1 min.", "r²SCAN single point, 10 runs (spin-polarised): from 11 s to 49 s (both of those: 18 atoms, 180 k-points, light settings) on 16 vCPUs (AMD EPYC), summing to 3.7 min.", "r²SCAN relaxation, 4 runs (spin-polarised): from 18 s (9 atoms, 375 k-points, 5 steps) to 34 s (18 atoms, 180 k-points, 6 steps) on 16 vCPUs (AMD EPYC), summing to 99 s.", "r²SCAN single point with band energies (9 atoms, 648 k-points, bands at 259 k-points, spin-polarised): 26 s on 16 vCPUs (AMD EPYC).", "Together these used 1.7 vCPU-hours."]}}